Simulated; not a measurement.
{"compound": "FeRu2(CO)12", "formula": "C12FeO12Ru2", "g_per_mol": 594.1, "ligands_with_charges_guessed_from_their_bond_lengths": {"CO": "[C-]#[O+], bound by 1 C"}, "crystal": "The start is a measured structure (Farrugia et al., 1999, Organometallics 18 5022; COD 4086033). As it's used here, it's in Aea2 and is made of molecules, with 4 C12FeO12Ru2 in a primitive cell.", "method": "Plane-wave PAW DFT in VASP 6.6.1, at 520 eV, without spin–orbit coupling. rev-vdW-DF2 relaxed the crystal, with its cell and in its starting symmetry unless a mode at Γ proved clearly unstable, and the free molecule. r²SCAN-D4, r²SCAN+rVV10 and, in all but the dearest crystals, PBE0-D4 are single points on those structures. The compound is taken to stay this crystal and to evaporate whole: melting, other crystal forms, the loss of a ligand and decomposition weren't calculated, so a value doesn't show that it can be sublimed. Each molecule is in a cube that keeps it over 9 Å from its images, with a dipole correction. The crystal's k-mesh is 2×2×1 for its energies, in a primitive cell of 8.6×8.6×22.2 Å, and repeats over at least 10.5 Å for its relaxation. PBE0's exact exchange is cut off at 7 Å in both phases. No larger or smaller molecule was tried in the vapour. Every method shares rev-vdW-DF2's harmonic vibrations. The crystal has no thermal expansion or disorder, which overstates the entropy of sublimation and the pressure. The gas is ideal, with one conformer and any mirror image. Above its melting point the real pressure is the liquid's, which is lower. The vibrations come from finite differences, of 0.007 Å in the gas and 0.007 Å in the crystal, in a cell of 216 atoms at one k-point, with Phonopy and no dipole–dipole correction. Imaginary modes count as real, and none as under 8 cm⁻¹.", "known_errors": ["In a check against measurements, rev-vdW-DF2 met our marks for enthalpies and temperatures, but missed our mark for changes between like compounds. They're mostly halides, carbonyls, cyclopentadienyls and β-diketonates, with no amide or alkoxide. Some vibrations, single points and gases' shapes were redone after its first scores.", "On 69 measured crystals the enthalpy's mean error was 13% in rev-vdW-DF2, 13% in r²SCAN-D4, 19% in r²SCAN+rVV10 and 11% in PBE0-D4, with biases of +8%, +3%, +17% and +3%. Part of that is the measurements', as two of one compound differ by 13% on average, in the 39 that have several. In rev-vdW-DF2 the change between 92 like pairs was off by 14 kJ/mol (81% of its mean size), with the right sign in 40 of the 53 changes of 10 kJ/mol or more.", "On 29, the kelvins at which a measured pressure is reached were off by 8%, 12%, 8% and 12%, in that order of methods, and the pressures by a mean 1.0, 1.6, 1.0 and 1.7 powers of ten. For the 16 metal-organics, hypothetical packings included, log10 of the calculated pressure over the measured one averaged +1.2, +1.9, +0.1 and +2.4, and 9 M(acac)3's entropies of sublimation were 12 to 20% too high, which r²SCAN+rVV10's high enthalpies offset.", "Hypothetical packings were off by 24% in 25 enthalpies and 15% in 6 temperatures, in rev-vdW-DF2. The worst temperature, ZrBr4's, was off by -44%.", "A second DFT program, our DFT code, repeated 44 early crystals' static energies on the same structures. It differed by a mean 1.5% in r²SCAN+rVV10, but was always lower in rev-vdW-DF2: by 4 to 7% for compounds with carbon, and by up to 18% for halides.", "In small crystals, 680 eV (six tested) or finer grids (five) moved the static energies by 0.6% at most. Another 3 Å on the least vacuum and the mesh's least repeat (eleven) moved them by up to 0.3%, or 2% in SbI3. A larger cell for the vibrations moved six crystals' entropies by up to 1.6%, and their lowest optical modes by up to 7%, but in 39 whose first cell had forces of over 0.04 eV/Å it moved the entropy by up to 6%, and in 17 of those a low mode by 10 to 58%. ", "For a random 30 early molecules of over 35 atoms, a longer search of the gas's shapes, from another seed, gained at most 0.6 kJ/mol (0.3% of the static energy). "], "spin": {"net_unpaired_electrons": "0", "about": "The lowest that was found in r²SCAN, for the molecule in its starting shape. It's held in both phases, with the crystal's molecules parallel. The others may differ in a metal's own spin, and so needn't be a ladder of couplings.", "others_in_kJ_per_mol_above_it": {"2": 169, "4": 423, "6": 754, "8": 1098, "10": 1463}}, "sublimation": [{"change": "FeRu2(CO)12, crystal → FeRu2(CO)12, gas", "static_energy_kJ_per_mol": {"rev-vdW-DF2": 105.5, "r²SCAN-D4": 106.0, "r²SCAN+rVV10": 122.8, "PBE0-D4": 102.0, "range": "20.8 kJ/mol, 19% of their mean size"}, "enthalpy_at_298_K_kJ_per_mol": {"rev-vdW-DF2": 100.8, "r²SCAN-D4": 101.4, "r²SCAN+rVV10": 118.1, "PBE0-D4": 97.3, "range": "20.8 kJ/mol, 20% of their mean size"}, "entropy_at_298_K_and_1_bar_J_per_mol_K": 267, "zero_point_change_kJ_per_mol": -4.1}], "vapour_pressure_over_the_crystal": {"°C": [0, 25, 50, 100], "log10_Pa": {"r²SCAN-D4": [-0.4, 1.2, 2.6], "r²SCAN+rVV10": [-3.6, -1.7, -0.1, 2.4], "PBE0-D4": [0.4, 1.9, 3.2, 5.3]}, "K_at_which_it_is_133_Pa_(1_Torr)": {"rev-vdW-DF2": 313, "r²SCAN-D4": 314, "r²SCAN+rVV10": 367, "PBE0-D4": 302, "range": "65 K, 20% of their mean size"}}, "parts_of_the_first_static_energy_kJ_per_mol": {"parting_the_rigid_molecules_in_rev-vdW-DF2": 110.7, "their_relaxing_in_the_gas_in_rev-vdW-DF2": -5.2, "the_D4_term_of_r²SCAN-D4": 72.7, "the_D4_term_of_PBE0-D4": 120.2}, "in_rev-vdW-DF2": {"mean_bonds_Å": {"measured": {"Fe–C": 1.806, "Ru–C": 1.945, "Fe–Ru": 2.768, "Ru–Ru": 2.806}, "relaxed_crystal": {"Fe–C": 1.785, "Ru–C": 1.933, "Fe–Ru": 2.772, "Ru–Ru": 2.835}, "gas": {"Fe–C": 1.786, "Ru–C": 1.932, "Fe–Ru": 2.77, "Ru–Ru": 2.835}}, "crystal": {"density_g_per_cm3": 2.39, "short_contacts_between_molecules_Å": {"O···C": 3.12, "C···C": 3.52, "O···O": 3.01, "Ru···O": 3.67}, "lowest_optical_modes_at_Γ_cm-1": "9 16 16 17 18 24 26 29 31 34 35 35", "space_group": "Aea2", "hall_symbol": "A 2 -2ab", "cell_Å_and_degrees": [22.248, 12.754, 11.639, 90.0, 90.0, 90.0], "fractional_sites": "Ru 0.1313 0.6780 0.5280; Ru 0.1185 0.1693 0.7859; Fe 0.1285 0.8602 0.3993; O 0.2060 0.9998 0.5326; O 0.2312 0.8399 0.2400; O 0.0278 0.8823 0.5629; O 0.0675 0.0199 0.2619; O 0.2652 0.7370 0.4939; O 0.1433 0.2461 0.2810; O 0.1575 0.4435 0.5512; O 0.9951 0.6257 0.5480; O 0.0635 0.9505 0.8044; O 0.1037 0.1876 0.5236; O 0.2483 0.0785 0.7742; O 0.9924 0.7702 0.3064; C 0.1755 0.9423 0.4814; C 0.1883 0.8326 0.2978; C 0.0677 0.8617 0.5015; C 0.0923 0.9550 0.3135; C 0.2143 0.7188 0.5011; C 0.1378 0.7212 0.6863; C 0.1483 0.0325 0.0436; C 0.0452 0.6477 0.5378; C 0.0848 0.0330 0.7962; C 0.1111 0.1851 0.6217; C 0.2006 0.1140 0.7808; C 0.0418 0.7410 0.3071"}, "gas": {"FeRu2(CO)12": {"search": "The learned potential OrbMol-v2 relaxed 40 shaken starts, with any groups turned, and no other isomer tried. DFT relaxed the shape that it has in the crystal's start, and the potential's lowest. They ended within 0.3 kJ/mol.", "ligand_atoms_at_bonding_distance": "Fe has 4 C; Ru has 4 C (×2)", "dipole_D": 1.69, "symmetry_within_0.3_Å": {"symmetry_number": 2, "is_chiral": true}, "lowest_modes_cm-1": "6i 26 38 47 48 59 60 64 70 71 77 81", "structure_Å": "Ru -0.626 -1.299 0.603; Ru -0.411 0.827 -1.261; Fe 1.357 0.618 0.861; O 3.416 -0.759 2.425; O 3.020 0.246 -1.551; O -0.353 0.969 3.244; O 2.309 3.366 1.210; O 1.968 -2.704 -0.352; O -0.575 -2.870 3.245; O -2.292 -3.245 -1.074; O -3.180 0.268 1.423; O -3.236 0.728 -2.436; O 0.797 2.971 -3.105; O 0.505 -1.486 -3.122; O -1.330 2.994 0.757; C 2.585 -0.228 1.813; C 2.250 0.367 -0.684; C 0.213 0.755 2.247; C 1.926 2.283 1.051; C 1.048 -2.091 -0.005; C -0.567 -2.282 2.249; C -1.689 -2.490 -0.436; C -2.199 -0.260 1.114; C -2.161 0.737 -2.008; C 0.345 2.181 -2.390; C 0.199 -0.650 -2.384; C -0.933 2.143 0.079"}}}, "doubts": ["Some of these results are doubtful; see the notes after them."], "notes_on_the_results": {"doubts": ["Free FeRu2(CO)12 has 1 mode under 15 cm⁻¹ in size. Unless it's only a group's turning, such a mode swings too far in the harmonic model, and each may overstate the pressure two to four times."]}, "run_times": ["r²SCAN single point on a molecule, to choose its spin, in VASP, 6 runs (27 atoms): 116 to 262 s each on 16 vCPUs (AMD EPYC, Intel Xeon).", "rev-vdW-DF2 relaxation of a crystal and its cell in VASP, 2 runs (108 atoms): 6,536 to 10,843 s each on 16 vCPUs (AMD EPYC, Intel Xeon).", "rev-vdW-DF2 force constants of a crystal by finite differences in VASP, 28 runs (216 atoms): 3,410 to 16,551 s each on 32 vCPUs (AMD EPYC, Intel Xeon).", "phonons and free energies from the force constants, in Phonopy, 2 runs (108 atoms): 3 to 5 s each on 4 vCPUs (AMD EPYC, Intel Xeon).", "single points on a crystal, up to r²SCAN+rVV10, in VASP (108 atoms): 1,790 s on 16 vCPUs (AMD EPYC).", "single points on a crystal, up to PBE0, in VASP (108 atoms): 7,940 s on 32 vCPUs (AMD EPYC).", "rev-vdW-DF2 single point on a molecule in its crystal's shape, in VASP (27 atoms): 175 s on 16 vCPUs (AMD EPYC).", "a search of a molecule's shapes, with the learned potential OrbMol-v2 (27 atoms): 65 s on 8 vCPUs (Intel Xeon).", "rev-vdW-DF2 relaxation of a molecule in VASP, 2 runs (27 atoms): 3,211 to 3,307 s each on 16 vCPUs (AMD EPYC, Intel Xeon).", "rev-vdW-DF2 force constants of a molecule by finite differences in VASP, 2 runs (27 atoms): 2,270 to 2,440 s each on 16 vCPUs (AMD EPYC, Intel Xeon).", "single points on a molecule, up to r²SCAN+rVV10, in VASP (27 atoms): 519 s on 16 vCPUs (AMD EPYC).", "single points on a molecule, up to PBE0, in VASP (27 atoms): 451 s on 16 vCPUs (AMD EPYC)."]}